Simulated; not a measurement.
{"formula": "Li2Mg2RhPdZn2", "space_group": "P-4m2", "property": "relaxed structure and formation energy", "method": {"name": "r²SCAN", "program": "dft", "known_error": "On alloys and other crystals with few anions or none in our tests, it missed measured formation enthalpies by 0.05 eV per atom and volumes by 1.5% on average. Its competing phases and elements may have used any of our builds. Put on one zero, their energies agreed within 0.13 meV per atom in nine of ten, but about one magnetic run in fifty ended in another state."}, "notes": ["A learned potential took the relaxation's first steps, and DFT finished it. No distortion of lower symmetry was looked for, except any that an order of spins or orbitals brings, so the crystal may be unstable against one.", "The hull is built from a list of measured and predicted phases of these elements, in the same method. Most of those were relaxed by a learned potential and then loosely by DFT, which in a few left the potential's cell as it was.", "In our tests the cohesive energies of 22 transition metals missed by 0.4 eV per atom on average, and a compound carries its elements' errors in proportion.", "The states at the Fermi level are averaged over about 0.1 eV.", "A label such as Li1 counts that element's sites, in the structure's order.", "Our list of phases has no other structure of this formula, so none was compared."], "structure": {"cell": {"a": 4.343, "c": 6.232}, "sites": [["Li", "1a", 0, 0, 0], ["Li", "1c", 0.5, 0.5, 0.5], ["Mg", "2g", 0, 0.5, 0.2466], ["Rh", "1b", 0.5, 0.5, 0], ["Pd", "1d", 0, 0, 0.5], ["Zn", "2g", 0, 0.5, 0.7598]], "relaxed_in": "r²SCAN", "before_relaxation": {"source": "a calculated one from the Open Quantum Materials Database", "space_group": "P-4m2", "cell": {"a": 4.389, "c": 6.216}, "sites": [["Li", "1a", 0, 0, 0], ["Li", "1c", 0.5, 0.5, 0.5], ["Mg", "2g", 0, 0.5, 0.2457], ["Rh", "1b", 0.5, 0.5, 0], ["Pd", "1d", 0, 0, 0.5], ["Zn", "2g", 0, 0.5, 0.7587]]}}, "values": {"formation_energy_eV_per_atom": -0.433, "energy_above_hull_meV_per_atom": 6, "cohesive_energy_eV_per_atom": 2.82, "band_gap_eV": 0.0, "states_at_fermi_level_per_eV_per_atom": 0.34, "unenhanced_sommerfeld_coefficient_mJ_per_K2_per_mol_of_atoms": 0.79, "density_g_per_cm3": 5.69, "volume_Å3_per_atom": 14.69, "magnetic_order": "none", "dimensions_of_bonding": 3, "is_polar": false, "nearest_neighbours_Å": {"Li–Zn": 2.64, "Rh–Zn": 2.64, "Li–Mg": 2.66, "Mg–Pd": 2.68}, "neighbours": {"Li1": "4 Zn at 2.64 Å, 4 Mg at 2.66 Å, 4 Rh at 3.07 Å and 2 Pd at 3.12 Å", "Li2": "4 Mg at 2.68 Å, 4 Zn at 2.71 Å, 4 Pd at 3.07 Å and 2 Rh at 3.12 Å", "Mg": "4 Li (2 at 2.66 and 2 at 2.68 Å), 2 Rh at 2.66 Å, 2 Pd at 2.68 Å and 5 Zn (1 at 3.03 and 4 at 3.07 Å)", "Rh": "4 Zn at 2.64 Å, 4 Mg at 2.66 Å and 6 Li (4 at 3.07 and 2 at 3.12 Å)", "Pd": "4 Mg at 2.68 Å, 4 Zn at 2.71 Å and 6 Li (4 at 3.07 and 2 at 3.12 Å)", "Zn": "4 Li (2 at 2.64 and 2 at 2.71 Å), 2 Rh at 2.64 Å, 2 Pd at 2.71 Å and 5 Mg (1 at 3.03 and 4 at 3.07 Å)"}, "lowest_mixture_of_other_formulas": [{"formula": "LiMg2Pd", "space_group": "Fm-3m", "share_of_atoms": 0.5, "formation_energy_eV_per_atom": -0.454, "structure_is_from": "the Materials Project"}, {"formula": "LiRhZn2", "space_group": "Fm-3m", "share_of_atoms": 0.5, "formation_energy_eV_per_atom": -0.425, "structure_is_from": "the Materials Project"}], "energy_above_that_mixture_meV_per_atom": 6}, "notes_on_the_results": {"notes": ["The formation energy is relative to bcc Li, hcp Mg, fcc Rh, fcc Pd (ferromagnetic in r²SCAN, unlike the real metal; the moments lower that metal by about 10 meV per Pd atom) and hcp Zn.", "No lower state came from starting with parallel or opposed spins."]}, "run_times": {"relaxation_and_ground_state": ["The learned potential PET-MAD, first guess at the structure, which DFT may not use (8 atoms): 9 s on 4 vCPUs (Intel Xeon).", "r²SCAN single point, 9 runs: from 15 s to 39 s (both of those: 8 atoms, 256 k-points, spin-polarised, light settings) on 4 vCPUs (Intel Xeon), summing to 3.9 min.", "r²SCAN single point (16 atoms, 128 k-points, spin-polarised, light settings): 20 s on 16 vCPUs (Intel Xeon).", "r²SCAN relaxation (8 atoms, 360 k-points, 5 steps): 21 s on 4 vCPUs (Intel Xeon).", "r²SCAN single point with band energies (8 atoms, 392 k-points, bands at 186 k-points): 21 s on 4 vCPUs (Intel Xeon).", "Together these used 24 vCPU-minutes."]}}